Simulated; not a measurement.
{"formula": "ZrIrGa", "space_group": "Pnma", "property": "Mössbauer parameters", "of": {"nucleus": "193Ir"}, "method": {"name": "r²SCAN", "program": "dft", "known_error": "These runs use's own PAW data, which differ from the ground state's."}, "notes": ["Spin–orbit coupling is left out, which can move the gradients at and beside Ir. In our tests it moved some heavy elements' by next to nothing, and Bi's in Bi₂Se₃ by over half."], "structure": {"cell": {"a": 6.463, "b": 4.29, "c": 7.459}, "sites": [["Zr", "4c", 0.0133, 0.25, 0.187], ["Ir", "4c", 0.2527, 0.25, 0.8981], ["Ga", "4c", 0.1539, 0.25, 0.5695]], "relaxed_in": "r²SCAN", "starting_structure": "a calculated one from the Alexandria database"}, "values": {"sites": {"Ir": {"isomer_shift_mm_per_s": 1.37, "quadrupole_splitting_mm_per_s": 4.0, "Vzz_1e21_V_per_m2": 24.2, "asymmetry": 0.67, "Vzz_axis": "at 73° to its shortest bond (to Ga)"}}}, "ground_state": {"method": "r²SCAN", "program": "dft", "energy_above_hull_meV_per_atom": 21, "magnetic_order": "none"}, "notes_on_the_results": {"notes": ["The parameters are for atoms at rest. Velocities are for the γ ray of 73 keV. The splitting has the sign of eQVzz, for the ground level's tabulated quadrupole moment Q of +751 mb (Stone, IAEA, INDC(NDS)-0833, 2021).", "By Löwdin's projections in the DFT code, Ir's d orbitals hold 8.06 electrons, and dxy + dx²−y² − (dxz + dyz)/2 − dz² is −0.02, with z along the axis of Vzz. These counts move charge from anions to cations, so they compare only between sites with like neighbours, and to about 0.03 electron. A positive imbalance makes Vzz more positive, but uneven p orbitals, which aren't counted, often outweigh it.", "The isomer shift is against Ir metal, from the density at the nucleus by a straight line that is fitted to the measured shifts of 7 sites. So few sites make the known error itself unsure, and five of them are complex ions, which we calculated in salts of our own choice.", "The remaining notes are on the crystal's structure and ground state.", "The crystal lies 21 meV per atom above another structure of this formula, one built by analogy with a form of ZrRhGa, in space group P-62m."]}, "run_times": {"this_property": ["r²SCAN single point with electric field gradients (12 atoms, 896 k-points): 51 s on 4 vCPUs (Intel Xeon).", "r²SCAN single point with electric field gradients on a coarser k-mesh as a check (12 atoms, 432 k-points): 21 s on 4 vCPUs (Intel Xeon).", "r²SCAN single point (12 atoms, 432 k-points): 17 s on 16 vCPUs (Intel Xeon).", "Together these used 9.3 vCPU-minutes."]}}